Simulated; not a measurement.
{"formula": "TiPd5Al2", "space_group": "I4/mmm", "property": "relaxed structure and formation energy", "method": {"name": "r²SCAN", "program": "dft", "known_error": "On alloys and other crystals with few anions or none in our tests, it missed measured formation enthalpies by 0.05 eV per atom and volumes by 1.5% on average. Its competing phases and elements may have used any of our builds. Put on one zero, their energies agreed within 0.13 meV per atom in nine of ten, but about one magnetic run in fifty ended in another state."}, "notes": ["A learned potential took the relaxation's first steps, and DFT finished it. No distortion of lower symmetry was looked for, except any that an order of spins or orbitals brings, so the crystal may be unstable against one.", "The hull is built from a list of measured and predicted phases of these elements, in the same method. Most of those were relaxed by a learned potential and then loosely by DFT, which in a few left the potential's cell as it was.", "In our tests the cohesive energies of 22 transition metals missed by 0.4 eV per atom on average, and a compound carries its elements' errors in proportion.", "The states at the Fermi level are averaged over about 0.1 eV.", "A label such as Pd1 counts that element's sites, in the structure's order.", "The formation energy is relative to ω-Ti (lower in r²SCAN than its usual form), fcc Pd (ferromagnetic in r²SCAN, unlike the real metal; the moments lower that metal by about 10 meV per Pd atom) and fcc Al.", "Our list of phases has no other structure of this formula, so none was compared."], "structure": {"cell": {"a": 3.998, "c": 14.471}, "sites": [["Ti", "2a", 0, 0, 0], ["Pd", "2b", 0, 0, 0.5], ["Pd", "8g", 0, 0.5, 0.1338], ["Al", "4e", 0, 0, 0.2533]], "relaxed_in": "r²SCAN", "before_relaxation": {"source": "a calculated one, made by putting other elements into a structure from the Materials Project or the Crystallography Open Database and relaxing it with the learned potential PET-OMat", "space_group": "I4/mmm", "cell": {"a": 4.026, "c": 14.587}, "sites": [["Ti", "2a", 0, 0, 0], ["Pd", "2b", 0, 0, 0.5], ["Pd", "8g", 0, 0.5, 0.1348], ["Al", "4e", 0, 0, 0.2535]]}}, "values": {"formation_energy_eV_per_atom": -0.787, "energy_above_hull_meV_per_atom": 5, "cohesive_energy_eV_per_atom": 4.83, "band_gap_eV": 0.0, "states_at_fermi_level_per_eV_per_atom": 0.35, "unenhanced_sommerfeld_coefficient_mJ_per_K2_per_mol_of_atoms": 0.82, "density_g_per_cm3": 9.1, "volume_Å3_per_atom": 14.46, "magnetic_order": "none", "dimensions_of_bonding": 3, "is_polar": false, "nearest_neighbours_Å": {"Pd–Al": 2.58, "Pd–Pd": 2.78, "Ti–Pd": 2.78}, "neighbours": {"Ti": "12 Pd (8 at 2.78 and 4 at 2.83 Å) [cuboctahedron]", "Pd1": "8 Pd at 2.78 Å and 4 Ti at 2.83 Å [cuboctahedron]", "Pd2": "4 Al (2 at 2.58 and 2 at 2.64 Å), 2 Ti at 2.78 Å and 6 Pd (2 at 2.78 and 4 at 2.83 Å) [cuboctahedron]", "Al": "8 Pd (4 at 2.58 and 4 at 2.64 Å) and 4 Al at 2.83 Å [cuboctahedron]"}, "shortest_distances_of_other_pairs_Å": {"Ti–Al": 3.67, "Ti–Ti": 4.0}, "lowest_mixture_of_other_formulas": [{"formula": "PdAl", "space_group": "P2_13", "share_of_atoms": 0.5, "formation_energy_eV_per_atom": -0.926, "structure_is_from": "the Materials Project"}, {"formula": "TiPd3", "space_group": "P6_3/mmc", "share_of_atoms": 0.5, "formation_energy_eV_per_atom": -0.658, "structure_is_from": "the Materials Project"}], "energy_above_that_mixture_meV_per_atom": 5}, "notes_on_the_results": {"notes": ["No lower state came from starting with parallel or opposed spins."]}, "run_times": {"relaxation_and_ground_state": ["The learned potential PET-MAD, first guess at the structure, which DFT may not use (8 atoms): 10 s on 4 vCPUs (AMD EPYC).", "r²SCAN single point, 9 runs: from 8 s (8 atoms, 72 k-points, spin-polarised) to 25 s (16 atoms, 196 k-points, spin-polarised, light settings) on 4 vCPUs (AMD EPYC), summing to 1.9 min.", "r²SCAN single point, 2 runs (16 atoms, spin-polarised, light settings): 11 s (200 k-points) and 19 s (288 k-points) on 16 vCPUs (AMD EPYC).", "r²SCAN relaxation (8 atoms, 400 k-points, 6 steps): 18 s on 4 vCPUs (AMD EPYC).", "r²SCAN relaxation (8 atoms, 800 k-points, 5 steps): 10 s on 16 vCPUs (AMD EPYC).", "r²SCAN single point with band energies (8 atoms, 400 k-points, bands at 172 k-points): 21 s on 4 vCPUs (AMD EPYC).", "Together these used 21 vCPU-minutes."]}}